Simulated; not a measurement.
{"formula": "YPd2Sn2", "space_group": "I4/mmm", "property": "optical response and colour of a metal", "method": {"name": "r²SCAN", "program": "dft", "known_error": "In our tests on 21 metals, its reflectance near 633 nm missed the measured one by 4 percentage points in the median, but by 19 to 28 in copper, TiN and AuAl₂, and in an earlier test by 38 in VN."}, "notes": ["The spectrum is that of independent particles, without local fields or spin–orbit coupling. The free electrons' damping isn't calculated, but taken as 0.1 eV. The transitions between bands are smeared by 0.1 eV, and their lifetimes, which would smooth peaks and dips, are left out.", "A reflectance is a flat surface's at normal incidence, and the colour is that of its mirror reflection in daylight. They and ε are means over polarisations. The film is free-standing and has that mean ε, and the sunlight is AM1.5G. The sphere is far smaller than the wavelength, and a value for a range is a mean over photon energy. The dip is the lowest clear local minimum from 390 to 750 nm, and its place is only rough.", "The lowest plasmon is taken as the first energy at which ε₁ rises through zero with an ε₂ under 2, or under 5 if that zero is sharp. The strongest peak of energy loss can lie far higher. Over 8 eV ε₁ often grazes zero, so the plasmon can be many eV wide, and another zero could have counted. Its energy hasn't been tested against measurement."], "caution": "The crystal's structure or ground state is in some doubt; see the notes after the results.", "values": {"unscreened_plasma_energy_of_free_electrons_eV": 5.39, "least_unscreened_plasma_energy_over_polarisations_eV": 4.83, "polarisation_of_plasmon_and_onset": "along c", "lowest_plasmon_eV": 12.6, "interband_onset_eV": null, "reflectance_percent": {"450 nm": 37, "550 nm": 41, "633 nm": 50, "650 nm": 53}, "permittivity_at_633_nm": {"ε1": -2.6, "ε2": 8.8}, "dip_in_reflectance": {"wavelength_nm": 460, "reflectance_percent": 37}, "interband_ε2": {"0.5 eV": 39, "0.75 eV": 30, "1 eV": 19, "1.25 eV": 14, "1.5 eV": 12, "2 eV": 8.2, "3 eV": 10, "5 eV": 7.6}, "plasmonic_quality_−ε1/ε2_at_633_nm": 0.3, "colour_CIELAB": {"L*": 71, "a*": 5, "b*": 6, "C*": 8}, "sunlight_absorbed_by_an_opaque_piece_percent": 42, "daylight_through_a_10_nm_film_percent": 44, "width_of_hyperbolic_range_eV": 0.0, "absorption_of_a_small_sphere_in_water_um2_per_um3": {"400 to 700 nm": 23, "700 to 1350 nm": 7.4}, "mean_interband_ε2_from_800_to_2500_nm": 21}, "structure": {"cell": {"a": 4.493, "c": 10.856}, "sites": [["Y", "2a", 0, 0, 0], ["Pd", "4d", 0, 0.5, 0.25], ["Sn", "4e", 0, 0, 0.3735]], "relaxed_in": "r²SCAN", "starting_structure": "a calculated one from the Alexandria database"}, "ground_state": {"method": "r²SCAN", "program": "dft", "energy_above_hull_meV_per_atom": 104, "magnetic_order": "none"}, "notes_on_the_results": {"notes": ["The free electrons' plasma energy is 5.39 eV (4.8 across c and 6.4 along c). The plasmon is given for light polarised along c, where the crystal conducts best. That polarisation's ε₁ first rises through zero at 2.52 eV, but with an ε₂ of 6.8 that is too damped to count as a plasmon. The lowest zero that is sharp, or has little loss, is the plasmon at 12.60 eV.", "Up to 8 eV, the mean ε₂ of the transitions between bands has a local peak of 10 at 3.5 eV. For light polarised along c, the ε₂ of the transitions between bands is already over 1 at 0.3 eV, the lowest energy that is looked at, so no onset is given. A clear window, in which it stays under 1 just above the plasmon, is looked for only where the plasmon lies under 5 eV.", "At 633 nm, by axis, ε is −0.64 + 10i across c and −6.5 + 6.2i along c. Depending on the polarisation, it reflects 44% across c and 64% along c, a contrast of 20 points.", "The absorption of a small sphere of it in water has no strong, clear peak between 0.5 and 5 eV, but rises to 65 μm² per μm³ by 5 eV. The sphere's plasmon needs ε₁ near −3.5 and a small ε₂.", "From 2.00 eV to 2.51 eV, ε₁ is negative for one polarisation and positive for another, and that is the widest of several such stretches. But to count as hyperbolic it has to be larger in size than ε₂ in both, and no such range is 0.05 eV wide. Within that stretch it comes nearest at 2.32 eV, where ε is 2.3 + 11i across c and −1.4 + 6.2i along c.", "The remaining notes are on the crystal's structure and ground state.", "Another structure of this formula, one built by analogy with a form of CePd₂Sn₂, in space group P4/nmm, lies 44 meV per atom below the crystal."]}, "run_times": {"this_property": ["r²SCAN single point with independent-particle optics (5 atoms, 576 k-points, 86 bands, k·p interpolation between the k-points): 63 s on 4 vCPUs (Intel Xeon)."]}}